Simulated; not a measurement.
{"formula": "LiEu4B3N6", "space_group": "Im-3m", "property": "band gap", "method": {"name": "HSE06, without phonons or spin–orbit coupling", "program": "our DFT code", "known_error": "In our tests on three rock-salt chalcogenides of divalent europium, HSE06's gap was 1 to 1.5 eV narrower than the measured one, and we have no test on its other compounds."}, "notes": ["The least direct gap is taken within one spin.", "With divalent europium this gap depends on the code: VASP's is usually about 0.3 eV narrower than our DFT code's.", "HSE06 with spin–orbit coupling isn't set up here for magnets.", "The remaining notes are on the crystal's structure and ground state.", "r²SCAN can make the volume of a compound of divalent Eu 5% too small.", "r²SCAN can choose the wrong magnetic order in a metal."], "caution": "The crystal's structure or ground state is in some doubt; see the notes after the results.", "structure": {"cell": {"a": 7.323}, "sites": [["Li", "2a", 0, 0, 0], ["Eu", "8c", 0.25, 0.25, 0.25], ["B", "6b", 0, 0.5, 0.5], ["N", "12e", 0.3163, 0, 0]], "relaxed_in": "r²SCAN", "starting_structure": "a measured one from the Crystallography Open Database"}, "values": {"band_gap_eV": 0.75, "gap_type": "indirect", "valence_top_at": "H", "conduction_bottom_at": "Γ", "least_direct_gap_eV": 1.12, "least_direct_gap_at": "Γ", "band_gap_with_spin_orbit_eV": null}, "ground_state": {"method": "r²SCAN", "program": "our DFT code", "energy_above_hull_meV_per_atom": 0, "band_gap_eV": 0.0, "magnetic_order": "ferromagnetic"}, "notes_on_the_results": {"notes": ["Both edges belong to the majority spin.", "The structure was relaxed as a metal's, since r²SCAN leaves it no gap.", "The remaining notes are on the crystal's structure and ground state.", "r²SCAN puts europium's filled 4f states too high, which often closes a gap, and then makes its magnetic order unreliable. In that functional the crystal's electrons nearly fill whole bands, so the real one may well be a semiconductor."]}, "run_times": {"this_property": ["Our DFT code, HSE06 single point with band energies (14 atoms, 5×5×5 k-mesh, bands at 6 k-points, spin-polarised): 73 s on 16 vCPUs (AMD EPYC).", "Our DFT code, PBEsol+U single point (14 atoms, 3×3×3 k-mesh, spin-polarised): 6 s on 4 vCPUs (AMD EPYC).", "Our DFT code, HSE06 single point (14 atoms, 5×5×5 k-mesh, spin-polarised): 56 s on 16 vCPUs (AMD EPYC).", "Together these used 35 vCPU-minutes."]}}